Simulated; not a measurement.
{"formula": "Ba6MgZn5", "space_group": "Cmmm", "property": "Bader charges", "method": {"name": "r²SCAN, with Bader's analysis of the density", "program": "our DFT code", "known_error": "In our tests on over 100 crystals, our DFT code's and VASP's mean charges of an element differed by 0.01 e in the median, and by about 0.3 e at most, in perchlorates, where our DFT code's match a calculation with all the electrons."}, "notes": ["A Bader charge is not an oxidation state: in a salt it's usually smaller, and in an alloy it also counts how the atoms share the space.", "Our own script averages the atoms' charges, and gives any maximum of the density on a bond between two like atoms of a non-metal or metalloid to those atoms.", "Electrons between the atoms, as in an electride, count as an atom's unless the density has a maximum there."], "structure": {"cell": {"a": 5.802, "b": 17.478, "c": 8.305}, "sites": [["Ba", "4k", 0, 0, 0.2656], ["Ba", "8n", 0, 0.3286, 0.2542], ["Mg", "2b", 0.5, 0, 0], ["Zn", "2c", 0.5, 0, 0.5], ["Zn", "4i", 0, 0.155, 0], ["Zn", "4j", 0, 0.1666, 0.5]], "relaxed_in": "r²SCAN", "starting_structure": "a calculated one from the Alexandria database"}, "values": {"mean_charges_e": {"Ba": 1.01, "Mg": -0.58, "Zn": -1.1}, "mean_basin_volumes_Å3": {"Ba": 32.3, "Mg": 37.2, "Zn": 38.1}}, "ground_state": {"method": "r²SCAN", "program": "our DFT code", "energy_above_hull_meV_per_atom": 42, "magnetic_order": "none"}, "run_times": {"this_property": ["Our DFT code, r²SCAN single point with Bader charges (12 atoms, 192 k-points): 48 s on 4 vCPUs (AMD EPYC)."]}}